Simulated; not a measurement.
{"formula": "Mg3ZnO4", "space_group": "Pmmm", "property": "surface energy and band edges", "of": {"face": "(0 0 1)", "termination": "half a plane of ZnO, with MgO at 1.51 Å beneath it as cut"}, "method": {"name": "r²SCAN on a slab, with HSE06 for the band edges that are marked so", "program": "dft", "known_error": "In our tests on ten faces, ionisation energies were on average 0.4 eV off in HSE06 and 0.8 in r²SCAN, and up to 1.1 and 1.7 too low (MgO), and seven faces' affinities 0.3 and 0.4 eV off on average, and up to 0.9 and 1.2; the surface energy is untested."}, "notes": ["The band edges are the crystal's own, and leave out the face's states in the gap.", "The cut leaves half of one plane on each side, and a face that ends in a whole plane can have very different values.", "The cut breaks 15.9 Mg–O (2.11 Å) and 15.9 Zn–O (2.13 Å) bonds per nm², for the two new faces together.", "The slab is bare and stoichiometric. A learned potential (PET-OMat) chose its cut and starting positions, from which r²SCAN relaxed it, with its middle held. A reconstruction may have been missed.", "The remaining notes are on the crystal's structure and ground state.", "The gap in r²SCAN is typically 20 to 30% too narrow, by our tests."], "values": {"surface_energy_J_per_m2": 1.64, "ionisation_energy_eV": 5.7, "electron_affinity_eV": 1.93, "ionisation_energy_hse06_eV": 6.39, "electron_affinity_hse06_eV": 1.5, "gap_at_face_eV": 2.93, "empty_surface_states_below_conduction_bottom_eV": 0.84, "tensile_surface_stress_averaged_over_directions_N_per_m": 1.5, "outer_atoms_move_out_from_slab_middle_A": {"Zn": -0.18, "O": -0.1}}, "structure": {"cell": {"a": 2.988, "b": 4.219, "c": 5.968}, "sites": [["Mg", "1a", 0, 0, 0], ["Mg", "2t", 0.5, 0.5, 0.2501], ["Zn", "1c", 0, 0, 0.5], ["O", "1e", 0, 0.5, 0], ["O", "1g", 0, 0.5, 0.5], ["O", "2s", 0.5, 0, 0.2447]], "relaxed_in": "r²SCAN", "starting_structure": "a calculated one from the Alexandria database", "slab": {"atoms": 64, "thickness_A": 23.9, "surface_cell": {"a": 4.22, "b": 5.98, "gamma": 90.0}}}, "ground_state": {"method": "r²SCAN", "program": "dft", "energy_above_hull_meV_per_atom": 23, "magnetic_order": "none"}, "run_times": {"this_property": ["The learned potential PET-OMat, first guess at the structure, which DFT may not use (8 atoms): 10 s on 4 vCPUs (Intel Xeon).", "The learned potential PET-OMat, screening and relaxations of candidate slabs, 3 runs (at most 128 atoms): from 24 s (1 face) to 2.6 min (13 faces) on 16 vCPUs, summing to 3.8 min.", "r²SCAN single point, 9 runs: from 9 s (8 atoms, 180 k-points) to 92 s (40 atoms, 28 k-points, cell with vacuum) on 4 vCPUs (Intel Xeon), summing to 5.6 min.", "r²SCAN single point, 4 runs (cell with vacuum): from 6 s (40 atoms, 15 k-points) to 34 s (64 atoms, 20 k-points) on 16 vCPUs, summing to 69 s.", "r²SCAN relaxation in a fixed cell, 6 runs (cell with vacuum): from 12 s (64 atoms, 8 k-points, 3 steps) to 25 s (40 atoms, 8 k-points, 4 steps) on 16 vCPUs, summing to 2.0 min.", "r²SCAN single point with band energies, 3 runs (cell with vacuum): from 24 s (64 atoms, 20 k-points, bands at 33 k-points) to 72 s (64 atoms, 15 k-points, bands at 26 k-points) on 16 vCPUs, summing to 2.4 min.", "r²SCAN single point with band energies (8 atoms, 108 k-points, bands at 1 k-point): 6 s on 4 vCPUs (Intel Xeon).", "HSE06 single point with band energies (8 atoms, 108 k-points, bands at 4 k-points): 12 s on 16 vCPUs (Intel Xeon).", "HSE06 single point, 3 runs (cell with vacuum): from 13 s (24 atoms, 15 k-points) to 57 s (48 atoms, 9 k-points) on 16 vCPUs, summing to 94 s.", "Together these used 3.4 vCPU-hours.", "These runs were for 3 cuts of its faces together."]}}